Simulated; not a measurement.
{"formula": "TiV2Rh5", "space_group": "Pbam", "property": "orbital make-up of the electronic states", "method": {"name": "r²SCAN, with Löwdin's projections of the states", "program": "our DFT code", "known_error": "In our tests on 61 crystals, our DFT code and VASP agreed within 0.05 eV on a centre and 1 point on a share nine times in ten, but another choice of orbitals often changes a share by 10 to 60% of itself, and typically moves a centre by 0.1 eV, or by 0.3 for an early metal's d and 0.7 for a metal's p."}, "notes": ["Our DFT code projects the states on free atoms' orbitals, made orthogonal by Löwdin's method, and our own script averages over energy, so counts and shares are approximate.", "A shell's centre is the mean energy of the middle 80% of its filled states, over all its element's atoms, and its marks are the means around their 10% and 90% points. Its count includes its share of the bonds, so a formally empty shell has one too.", "Energies are from the Fermi level, and states are counted down to −12 eV, or −17 for Ti 3d and V 3d. A shell may have gaps between its marks, so its centre is a mean and needn't be a level. Weight in a distant band can pull a mark far out, and the centre too.", "Densities of states are of both spins, and are converged to about 5%, except beside narrow peaks and in dips. Those at the Fermi level are averaged over about 0.1 eV, so beside a steep edge they take in its tail.", "The rest of the states lies in shells that aren't named, such as most elements' outer s, or in no orbital, as between the atoms. Most metals' empty p shells aren't projected on, so their neighbours' counts and shares take in part of that weight.", "The remaining notes are on the crystal's structure and ground state.", "r²SCAN can give a metal moments that are too large, or that the real one lacks, and can choose the wrong order."], "structure": {"cell": {"a": 5.336, "b": 10.431, "c": 4.006}, "sites": [["Ti", "2a", 0, 0, 0], ["V", "4h", 0.1716, 0.355, 0.5], ["Rh", "2c", 0, 0.5, 0], ["Rh", "4g", 0.0815, 0.7612, 0], ["Rh", "4h", 0.1973, 0.1077, 0.5]], "relaxed_in": "r²SCAN", "starting_structure": "a calculated one from the Alexandria database"}, "values": {"filled_shells": {"Ti 3d": {"electrons_per_atom": 2.7, "centre_eV": -2.98, "lower_mark_eV": -5.0, "upper_mark_eV": -0.8}, "V 3d": {"electrons_per_atom": 3.7, "centre_eV": -2.4, "lower_mark_eV": -4.9, "upper_mark_eV": -0.3}, "Rh 4d": {"electrons_per_atom": 8.3, "centre_eV": -3.22, "lower_mark_eV": -5.1, "upper_mark_eV": -1.2}}, "states_at_the_fermi_level_per_eV_per_atom": 0.89, "mean_states_per_eV_per_atom_in_ranges_from_the_fermi_level": {"−1.5 to 0 eV": 0.84, "−0.3 to 0 eV": 0.79, "0 to 0.3 eV": 0.94, "0 to 1.5 eV": 1.22}, "shares_at_the_fermi_level_percent": {"V 3d": 47, "Rh 4d": 39, "Ti 3d": 6, "the rest": 7}, "states_at_the_fermi_level_per_eV_per_atom_of_its_element": {"Ti 3d": 0.44, "V 3d": 1.69, "Rh 4d": 0.55}}, "ground_state": {"method": "r²SCAN", "program": "our DFT code", "energy_above_hull_meV_per_atom": 60, "magnetic_order": "antiferromagnetic"}, "notes_on_the_results": {"notes": ["Within 1.5 eV of the Fermi level the density of states, per eV and atom and averaged over about 0.1 eV, is highest (1.45) at +0.95 eV. Within 1.5 eV of the Fermi level it is lowest (0.67) at −0.75 eV."]}, "run_times": {"this_property": ["Our DFT code, r²SCAN single point with density of states (32 atoms, 140 k-points, 672-point k-mesh for the density of states, spin-polarised): 9.1 min on 16 vCPUs (AMD EPYC)."]}}